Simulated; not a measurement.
{"formula": "CsAu(NH3)", "space_group": "C2/c", "property": "electric field gradients and quadrupole couplings", "method": {"name": "r²SCAN", "program": "dft", "known_error": "These runs use's own PAW data, which differ from the ground state's."}, "notes": ["The gradients are for atoms at rest. Vzz is the tensor's principal value of largest size. A coupling is the size of eQVzz/h, for the isotope's tabulated quadrupole moment Q (Stone, IAEA, INDC(NDS)-0833, 2021). A site's number counts its element's sites in the structure's order.", "Spin–orbit coupling is left out, which can move the gradients at and beside Au. In our tests it moved some heavy elements' by next to nothing, and Bi's in Bi₂Se₃ by over half.", "Our tests had no ²H, and no ¹⁴N in a molecule. Where water or a CH₃, NH₃ or NH₄ group turns, a measured coupling is an average, and can be far smaller."], "structure": {"cell": {"a": 7.623, "b": 7.007, "c": 16.654, "beta": 103.5}, "sites": [["Cs", "8f", 0.0717, 0.1258, 0.3949], ["Au", "8f", 0.102, 0.3753, 0.951], ["N", "8f", 0.2222, 0.519, 0.2489], ["H", "8f", 0.1695, 0.4542, 0.7991], ["H", "8f", 0.2466, 0.376, 0.2493], ["H", "8f", 0.1207, 0.4554, 0.6975]], "relaxed_in": "r²SCAN", "starting_structure": "a measured one from the Crystallography Open Database"}, "values": {"sites": {"Cs": {"Vzz_1e21_V_per_m2": -4.73, "asymmetry": 0.77, "isotope": "133Cs", "quadrupole_coupling_size_MHz": 0.392, "highest_NQR_line_MHz": 0.079}, "Au": {"Vzz_1e21_V_per_m2": 16.9, "asymmetry": 0.65, "Vzz_axis": "at 83° to the line to its nearest atom, an H", "isotope": "197Au", "quadrupole_coupling_size_MHz": 223, "highest_NQR_line_MHz": 119}, "N": {"Vzz_1e21_V_per_m2": -7.52, "asymmetry": 0.07, "isotope": "14N", "quadrupole_coupling_size_MHz": 3.72, "highest_NQR_line_MHz": 2.85}, "H1": {"Vzz_1e21_V_per_m2": 3.14, "asymmetry": 0.13, "isotope": "2H", "quadrupole_coupling_size_MHz": 0.217, "highest_NQR_line_MHz": 0.169}, "H2": {"Vzz_1e21_V_per_m2": 3.46, "asymmetry": 0.12, "isotope": "2H", "quadrupole_coupling_size_MHz": 0.239, "highest_NQR_line_MHz": 0.187}, "H3": {"Vzz_1e21_V_per_m2": 3.08, "asymmetry": 0.12, "isotope": "2H", "quadrupole_coupling_size_MHz": 0.213, "highest_NQR_line_MHz": 0.166}}}, "ground_state": {"method": "r²SCAN", "program": "dft", "energy_above_hull_meV_per_atom": 12, "magnetic_order": "none"}, "notes_on_the_results": {"notes": ["By Löwdin's projections in the DFT code, Au's d orbitals hold 9.82 electrons, and dxy + dx²−y² − (dxz + dyz)/2 − dz² is +0.01, with z along the axis of Vzz. These counts move charge from anions to cations, so they compare only between sites with like neighbours, and to about 0.03 electron. A positive imbalance makes Vzz more positive, but uneven p orbitals, which aren't counted, often outweigh it.", "The gradient at Au is less sure than the known error says. Those of linear gold(I) were 11 to 38% too small, and those of square-planar gold(III) up to 1.9 mm/s off, most of all where the measured one is near zero.", "The remaining notes are on the crystal's structure and ground state.", "At its size, the gap in r²SCAN is typically 20 to 40% too narrow, by our tests, and can be under half the real one."]}, "run_times": {"this_property": ["r²SCAN single point with electric field gradients (24 atoms, 98 k-points): 68 s on 4 vCPUs (Intel Xeon).", "r²SCAN single point (24 atoms, 98 k-points): 12 s on 16 vCPUs (AMD EPYC).", "Together these used 7.7 vCPU-minutes."]}}